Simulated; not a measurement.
{"formula": "Ni3S4", "space_group": "Fd-3m", "property": "relaxed structure and ground state", "method": {"name": "optB88-vdW", "program": "VASP 6.6.1", "in_general": "The crystal is relaxed with density functional theory in VASP, a plane-wave PAW code, using optB88-vdW, a nonlocal van der Waals functional, with spin. DFT starts from a learned potential's guess (PET-MAD or PET-OMat) where that lies near the starting structure, and from the starting structure too where the guess goes far. A few collinear magnetic orders are tried wherever a moment survives, and the relaxation keeps the starting symmetry unless such an order lowers it. All this is at 0 K, for perfectly ordered crystals, without zero-point energy, spin–orbit coupling or a Hubbard U. VASP gives the energies, forces and stresses, and our own optimiser moves the atoms and the cell, with the stress corrected for the finite cutoff."}, "structure": {"origin_choice": 2, "cell": {"a": 9.474}, "sites": [["Ni", "8a", 0.125, 0.125, 0.125], ["Ni", "16d", 0.5, 0.5, 0.5], ["S", "32e", 0.2583, 0.2583, 0.2583]], "relaxed_in": "optB88-vdW", "starting_structure": "a measured one from the Crystallography Open Database", "before_relaxation": {"space_group": "Fd-3m", "origin_choice": 2, "cell": {"a": 9.457}, "sites": [["Ni", "8a", 0.125, 0.125, 0.125], ["Ni", "16d", 0.5, 0.5, 0.5], ["S", "32e", 0.26, 0.26, 0.26]]}}, "values": {"volume_Å3_per_atom": 15.18, "density_g_per_cm3": 4.75, "formation_energy_eV_per_atom": -0.463, "band_gap_eV": 0.0, "magnetic_order": "none"}, "measured": ["Measured at an unlisted temperature: a = 9.457 Å (Arkiv for Mineralogi och Geologi 24, 1, 1947; COD 9009863). Cells that old were often given in kX units, and so may be 0.2% too short. The relaxed volume is 0.5% larger. In the measured cell, the relaxed fractional coordinates put every atom within 0.03 Å of its measured place."], "notes_on_the_results": {"notes": ["Relaxed Ni₃S₄: space group Fd-3m, 14 atoms in the primitive cell, 15.18 Å³ per atom, 4.75 g/cm³", "Neighbours: Ni1 has 4 S at 2.19 Å [NiS₄ tetrahedron]. Ni2 has 6 S at 2.29 Å [NiS₆ octahedron, angles 86 to 94°]. S has 4 Ni (1 at 2.19 and 3 at 2.29 Å). The shortest Ni–Ni distance is 3.35 Å.", "Formation energy: −0.463 eV per atom, from ferromagnetic fcc Ni (space group Fm-3m) and orthorhombic S₈ (space group Fddd).", "Magnetism: no moments. No lower state came from starting with parallel or opposed spins.", "Band gap (optB88-vdW): none, so it is a metal. The density of states at the Fermi level, averaged over about 0.1 eV, is 0.64 per eV per atom."]}, "run_times": {"this_calculation": ["VASP, optB88-vdW single point, 12 runs (14 atoms): from 45 s (128 k-points, light settings) to 5.4 min (5×5×5 k-mesh, spin-polarised, light settings) on 16 vCPUs, summing to 24 min.", "VASP, optB88-vdW single point, 3 runs (28 atoms, 64 k-points, spin-polarised, light settings): 4.7 to 7.9 min each on 32 vCPUs (AMD EPYC), summing to 18 min.", "The learned potential PET-OMat, finite-difference Hessian to precondition DFT's relaxation (14 atoms): 10 s on 4 vCPUs (AMD EPYC).", "VASP, optB88-vdW relaxation (14 atoms, 5×5×5 k-mesh, 4 steps): 3.8 min on 16 vCPUs (Intel Xeon).", "VASP, optB88-vdW single point with band energies (14 atoms, 6×6×6 k-mesh, bands at 29 k-points): 3.2 min on 16 vCPUs (AMD EPYC).", "Together these used 18 vCPU-hours."]}}